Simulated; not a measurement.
{"material": "HfO2 with Sr on 3.12% of the cation sites, compensating vacancies on 1.56% of the O sites and uncompensated vacancies on 3.12% of the O sites, stress-free", "series": ["HfO2 with 1 Sr on cation sites, 1 anion vacancy and n uncompensated anion vacancies, in a cell of 32 formula units, stress-free: the number n changes", "Fluorite oxides with 1 Sr on cation sites, 1 anion vacancy and 2 uncompensated anion vacancies, in a cell of 32 formula units, stress-free: the host changes", "HfO2 with 1 X on cation sites, 1 anion vacancy and 2 uncompensated anion vacancies, in a cell of 32 formula units, stress-free: the element X changes"], "method": "Plane-wave PAW DFT in our DFT code, with static nuclei, in a neutral periodic cell of 32 formula units, Hf31SrO61. Structures were searched with the learned potential PET-MAD, which also proposed the steps, and relaxed on r²SCAN+rVV10's forces at the k-point (¼, ¼, ¼). Values in r²SCAN, PBEsol and LDA are each relaxed again in that functional, on its own lattice, and HSE06's are single points on the r²SCAN+rVV10 structures. Energies, gaps and charges are taken on four k-points that include Γ, after a search for lower electronic states, which also tries spin in the main method, and in the others if the gap is narrow. A gap is between the last filled and the first empty level there, a defect's included. The smooth cutoff is centred at 570 eV, or 510 eV in HSE06. The cell's edges are free and its angles held, but for the monoclinic phase's own. The polar phase's long axis is a, its polar and spacer layers alternate along b, and its polar axis is c. Space groups are those of the pure oxides. Each phase was tested for a plateau by relaxing its atoms further, towards 0.001 eV/Å, and then its cell if they moved, and any fall of over 0.5 meV per formula unit was kept. The cations are in one fixed quasi-random arrangement. Coordinations are Hoppe's effective ones, with their weighted bond lengths. PET-MAD tried each compensating vacancy or guest anion on each site in turn, separately in each stress-free phase. Uncompensated vacancies were put in one at a time, and r²SCAN+rVV10 tried each on every distinct site of each stress-free phase. The search for the tetragonal phase leans against forms in which Hf and Zr lose their eighth bond, and of two searches for a sevenfold phase, one that keeps it whole is preferred to one that half collapses. Two cells' levels are lined up by the mean electrostatic potential at their O atoms. There is no vibrational, surface or interface energy.", "known_errors": ["The checks against measurements give mean differences, for r²SCAN+rVV10 unless another method is named. Our marks were set beforehand. A value's is in brackets, and changes between compositions or stresses have to be within 50% of their size, with 80% going the right way.", "The polar phase's lattice constants, against measured ones of HfO2 with Ce, Y or Zr and of ZrO2: 0.6% off on 16 values (mark 1%). This met our marks.", "The HSE06 gap, against a film of Hf0.5Zr0.5O2: 6% too high on 1 value (mark 10%). This met our marks.", "The tetragonal phase's energy over the monoclinic's at 0 K, against the heats of that change in hot HfO2 and ZrO2: 28% too high on 2 values (mark 30%); the change is 98% off. This missed our marks.", "Whether the dopants with which one lab found a high remanent polarisation (Y, La, Sr, Ba, Nd, Sm and Er) favour polar over monoclinic HfO2, at 6.25%, more than those with a low one (Al, Ga, In, Mg, Co and Ni): 42 of 42 pairs go the right way. This met our marks. The order within either group wasn't tested.", "Which way HfO2's phases move with more Y, Sr, Ba, Mg or Ce, against experiment: 5 of 6 go the right way. This met our marks. The wrong one is Mg's.", "Other dopants weren't checked, nor the effects of vacancies or strain.", "VASP's r²SCAN+rVV10 differs by 6% on 23 energies (of 36 meV per formula unit on average).", "In undoped crystals, on 33 energies (of 47 meV per formula unit on average), the differences from the RPA are 6% for r²SCAN+rVV10, 33% for r²SCAN, 13% for PBEsol, 35% for LDA and 50% for HSE06.", "A doped cell's stress-free phases are searched twice, the second time harder. So a lower form may remain.", "Another quasi-random arrangement of the dopants changed 84 energies between phases by 24% on average, and 28 meV per formula unit at most."], "doubts": ["Some of these results are doubtful; see the notes after them."], "energy_over_the_polar_phase_meV_per_formula_unit": {"monoclinic (P2₁/c)": {"r²SCAN+rVV10": -23.9, "r²SCAN": -39.3, "PBEsol": -38.6, "LDA": -28.2, "HSE06": -46.3, "methods_agree_on_the_sign": "yes"}, "antipolar orthorhombic (Pbca)": {"r²SCAN+rVV10": -16.4, "r²SCAN": -13.2, "PBEsol": -12.2, "LDA": -12.7, "HSE06": -11.9, "methods_agree_on_the_sign": "yes"}, "tetragonal (P4₂/nmc)": {"r²SCAN+rVV10": 37.1, "r²SCAN": 38.3, "PBEsol": 34.5, "LDA": 30.0, "HSE06": 34.1, "methods_agree_on_the_sign": "yes"}, "non-polar orthorhombic (Pbcn)": {"r²SCAN+rVV10": 99.2, "r²SCAN": 59.2, "PBEsol": 96.0, "HSE06": 40.6, "methods_agree_on_the_sign": "yes among these, but there is no value in LDA"}}, "lowest_of_these": {"r²SCAN+rVV10": "monoclinic", "r²SCAN": "monoclinic", "PBEsol": "monoclinic", "LDA": "monoclinic", "HSE06": "monoclinic"}, "changes": {"from": "HfO2 with Sr on 3.12% of the cation sites and compensating vacancies on 1.56% of the O sites, stress-free", "the monoclinic (P2₁/c) phase's energy over the polar phase's, in meV per formula unit": {"r²SCAN+rVV10": 7.3, "r²SCAN": 8.9, "PBEsol": 8.8, "LDA": 7.5, "HSE06": 10.7, "methods_agree_on_the_sign": "yes"}, "the antipolar orthorhombic (Pbca) phase's energy over the polar phase's, in meV per formula unit": {"r²SCAN+rVV10": 2.8, "r²SCAN": 3.5, "PBEsol": 3.8, "LDA": 4.4, "HSE06": 2.8, "methods_agree_on_the_sign": "yes"}, "the tetragonal (P4₂/nmc) phase's energy over the polar phase's, in meV per formula unit": {"r²SCAN+rVV10": -7.6, "r²SCAN": -5.3, "PBEsol": -4.9, "LDA": -7.6, "HSE06": -4.3, "methods_agree_on_the_sign": "yes", "note": "In the other case the tetragonal cell has lost many of its eighth bonds."}, "the non-polar orthorhombic (Pbcn) phase's energy over the polar phase's, in meV per formula unit": {"r²SCAN+rVV10": 18.2, "r²SCAN": 20.3, "PBEsol": 19.5, "HSE06": 22.2, "methods_agree_on_the_sign": "yes among these, but there is no value in LDA", "note": "The other case's record lists a doubt on this."}, "the polar phase's gap, in eV": {"r²SCAN+rVV10": -2.35, "r²SCAN": -2.39, "PBEsol": -2.21, "LDA": -2.24, "HSE06": -2.9, "methods_agree_on_the_sign": "yes"}, "the polar phase's last filled and first empty levels, in eV": {"HSE06": [2.85, -0.05]}}, "phases": {"polar orthorhombic (Pca2₁)": {"search": "The last vacancy had 62 distinct sites, and r²SCAN+rVV10 refined 6.", "r²SCAN+rVV10": {"a_b_c_A": [5.242, 5.017, 5.052], "volume_per_cation_site_A3": 33.21, "by_element": {"Sr": {"coordination": 6.1, "bond_A": 2.434, "bader_charge_e": 1.58}, "Hf": {"coordination": 6.4, "bond_A": 2.125, "bader_charge_e": 2.64}, "O": {"coordination": 3.4, "bond_A": 2.127, "bader_charge_e": -1.37}}, "mean_anion_shifts_from_fluorite_A": {"tetragonal_along_a": 0.356, "polar_along_c": 0.284, "antipolar_along_c": 0.288}, "rms_shift_from_the_pure_phase_A": 0.11}, "r²SCAN": {"a_b_c_A": [5.257, 5.03, 5.068]}, "PBEsol": {"a_b_c_A": [5.238, 5.016, 5.05]}, "LDA": {"a_b_c_A": [5.192, 4.975, 5.005]}, "gap_eV": {"r²SCAN+rVV10": 1.81, "r²SCAN": 1.83, "PBEsol": 1.47, "LDA": 1.4, "HSE06": 2.39}, "lowest_sites_found": [{"what": "anion vacancy", "bonded_sites": ["Hf", "Hf", "Hf", "Hf"], "nearest_dopant_A": 5.6, "nearest_vacancy_A": 4.2}, {"what": "anion vacancy", "bonded_sites": ["Hf", "Hf", "Hf", "Hf"], "nearest_dopant_A": 5.7, "nearest_vacancy_A": 3.9}, {"what": "anion vacancy", "bonded_sites": ["Hf", "Hf", "Sr"], "nearest_dopant_A": 2.0, "nearest_vacancy_A": 3.9}]}, "monoclinic (P2₁/c)": {"search": "The last vacancy had 62 distinct sites, and r²SCAN+rVV10 refined 6.", "r²SCAN+rVV10": {"a_b_c_A": [5.249, 5.089, 5.193], "angles_deg": [90.0, 90.0, 98.9], "volume_per_cation_site_A3": 34.26, "by_element": {"Sr": {"coordination": 5.1, "bond_A": 2.444, "bader_charge_e": 1.52}, "Hf": {"coordination": 6.4, "bond_A": 2.121, "bader_charge_e": 2.64}, "O": {"coordination": 3.4, "bond_A": 2.124, "bader_charge_e": -1.36}}}, "r²SCAN": {"a_b_c_A": [5.287, 5.114, 5.191], "angles_deg": [90.0, 90.0, 99.1]}, "PBEsol": {"a_b_c_A": [5.263, 5.096, 5.186], "angles_deg": [90.0, 90.0, 99.3]}, "LDA": {"a_b_c_A": [5.203, 5.046, 5.151], "angles_deg": [90.0, 90.0, 99.1]}, "gap_eV": {"r²SCAN+rVV10": 1.16, "r²SCAN": 1.2, "PBEsol": 0.85, "LDA": 0.73, "HSE06": 1.69}, "last_filled_and_first_empty_levels'_shifts_from_the_polar_phase_eV": {"HSE06": [0.68, -0.02]}, "lowest_sites_found": [{"what": "anion vacancy", "bonded_sites": ["Hf", "Hf", "Hf", "Sr"], "nearest_dopant_A": 2.1, "nearest_vacancy_A": 3.0}, {"what": "anion vacancy", "bonded_sites": ["Hf", "Hf", "Hf", "Hf"], "nearest_dopant_A": 5.9, "nearest_vacancy_A": 4.2}, {"what": "anion vacancy", "bonded_sites": ["Hf", "Hf", "Sr"], "nearest_dopant_A": 2.1, "nearest_vacancy_A": 3.0}]}, "antipolar orthorhombic (Pbca)": {"search": "The last vacancy had 62 distinct sites, and r²SCAN+rVV10 refined 6.", "r²SCAN+rVV10": {"a_b_c_A": [5.234, 5.0, 5.057], "volume_per_cation_site_A3": 33.08, "by_element": {"Sr": {"coordination": 6.3, "bond_A": 2.449, "bader_charge_e": 1.57}, "Hf": {"coordination": 6.5, "bond_A": 2.126, "bader_charge_e": 2.64}, "O": {"coordination": 3.4, "bond_A": 2.127, "bader_charge_e": -1.37}}}, "r²SCAN": {"a_b_c_A": [5.244, 5.015, 5.074]}, "PBEsol": {"a_b_c_A": [5.231, 4.999, 5.056]}, "LDA": {"a_b_c_A": [5.189, 4.956, 5.01]}, "gap_eV": {"r²SCAN+rVV10": 0.98, "r²SCAN": 1.0, "PBEsol": 0.72, "LDA": 0.68, "HSE06": 1.48}, "last_filled_and_first_empty_levels'_shifts_from_the_polar_phase_eV": {"HSE06": [0.5, -0.41]}, "lowest_sites_found": [{"what": "anion vacancy", "bonded_sites": ["Hf", "Hf", "Hf", "Hf"], "nearest_dopant_A": 4.0, "nearest_vacancy_A": 2.6}, {"what": "anion vacancy", "bonded_sites": ["Hf", "Hf", "Hf", "Hf"], "nearest_dopant_A": 4.5, "nearest_vacancy_A": 2.5}, {"what": "anion vacancy", "bonded_sites": ["Hf", "Hf", "Sr"], "nearest_dopant_A": 2.0, "nearest_vacancy_A": 2.5}]}, "tetragonal (P4₂/nmc)": {"search": "The last vacancy had 62 distinct sites, and r²SCAN+rVV10 refined 6.", "r²SCAN+rVV10": {"a_b_c_A": [5.14, 5.072, 5.081], "volume_per_cation_site_A3": 33.11, "by_element": {"Sr": {"coordination": 7.5, "bond_A": 2.518, "bader_charge_e": 1.6}, "Hf": {"coordination": 6.5, "bond_A": 2.133, "bader_charge_e": 2.65}, "O": {"coordination": 3.4, "bond_A": 2.136, "bader_charge_e": -1.37}}, "rms_shift_from_the_pure_phase_A": 0.37, "share_of_Hf_and_Zr_with_eight_bonds_of_those_that_vacancies_allow": 0.41}, "r²SCAN": {"a_b_c_A": [5.158, 5.084, 5.094]}, "PBEsol": {"a_b_c_A": [5.135, 5.071, 5.079]}, "LDA": {"a_b_c_A": [5.082, 5.029, 5.036]}, "gap_eV": {"r²SCAN+rVV10": 1.23, "r²SCAN": 1.25, "PBEsol": 0.96, "LDA": 0.9, "HSE06": 1.79}, "last_filled_and_first_empty_levels'_shifts_from_the_polar_phase_eV": {"HSE06": [0.8, 0.2]}, "lowest_sites_found": [{"what": "anion vacancy", "bonded_sites": ["Hf", "Hf", "Hf", "Hf"], "nearest_dopant_A": 4.3, "nearest_vacancy_A": 2.6}, {"what": "anion vacancy", "bonded_sites": ["Hf", "Hf", "Hf", "Hf"], "nearest_dopant_A": 4.1, "nearest_vacancy_A": 2.6}, {"what": "anion vacancy", "bonded_sites": ["Hf", "Hf", "Hf", "Sr"], "nearest_dopant_A": 2.1, "nearest_vacancy_A": 4.4}]}, "non-polar orthorhombic (Pbcn)": {"search": "The last vacancy had 62 distinct sites, and r²SCAN+rVV10 refined 6.", "r²SCAN+rVV10": {"a_b_c_A": [5.651, 4.938, 5.189], "volume_per_cation_site_A3": 36.2, "by_element": {"Sr": {"coordination": 5.9, "bond_A": 2.459, "bader_charge_e": 1.57}, "Hf": {"coordination": 5.6, "bond_A": 2.077, "bader_charge_e": 2.65}, "O": {"coordination": 2.9, "bond_A": 2.079, "bader_charge_e": -1.37}}}, "r²SCAN": {"a_b_c_A": [5.718, 4.925, 5.226]}, "PBEsol": {"a_b_c_A": [5.663, 4.936, 5.19]}, "gap_eV": {"r²SCAN+rVV10": 1.15, "r²SCAN": 1.23, "PBEsol": 0.98, "HSE06": 1.59}, "last_filled_and_first_empty_levels'_shifts_from_the_polar_phase_eV": {"HSE06": [0.44, -0.37]}, "lowest_sites_found": [{"what": "anion vacancy", "bonded_sites": ["Hf", "Hf", "Hf"], "nearest_dopant_A": 6.0, "nearest_vacancy_A": 4.2}, {"what": "anion vacancy", "bonded_sites": ["Hf", "Hf", "Hf"], "nearest_dopant_A": 5.7, "nearest_vacancy_A": 4.0}, {"what": "anion vacancy", "bonded_sites": ["Hf", "Hf", "Sr"], "nearest_dopant_A": 2.0, "nearest_vacancy_A": 4.0}]}}, "r²SCAN+rVV10_structure_of_the_polar_phase": {"cell_A": [[10.483, 0.0, 0.0], [0.0, 10.033, 0.0], [0.0, 0.0, 10.105]], "fractional_positions": {"Sr": "0.9988 0.9839 0.9946", "Hf": "0.0196 0.0109 0.4989; 0.9865 0.2407 0.2463; 0.9864 0.2429 0.7509; 0.0185 0.5133 0.0015; 0.0168 0.5084 0.5009; 0.9862 0.7406 0.2569; 0.9861 0.7317 0.7298; 0.2335 0.0118 0.2502; 0.2332 0.0104 0.7500; 0.2623 0.2377 0.9979; 0.2670 0.2420 0.4992; 0.2349 0.5102 0.2513; 0.2352 0.5091 0.7523; 0.2703 0.7444 0.9999; 0.2714 0.7444 0.5013; 0.5181 0.0109 0.9976; 0.5189 0.0129 0.4988; 0.4829 0.2436 0.2486; 0.4832 0.2417 0.7495; 0.5119 0.5058 0.0026; 0.5190 0.5089 0.5001; 0.4838 0.7440 0.2517; 0.4857 0.7436 0.7503; 0.7371 0.0146 0.2467; 0.7357 0.0121 0.7458; 0.7667 0.2432 0.0009; 0.7706 0.2435 0.4977; 0.7349 0.5076 0.2515; 0.7324 0.5069 0.7576; 0.7449 0.7335 0.0173; 0.7675 0.7449 0.5014", "O": "0.1357 0.1491 0.1289; 0.1196 0.1483 0.3754; 0.1326 0.1473 0.6219; 0.1256 0.1576 0.8676; 0.0664 0.4159 0.1810; 0.1855 0.4129 0.4317; 0.0651 0.4169 0.6827; 0.1852 0.4162 0.9349; 0.1348 0.6499 0.1255; 0.1192 0.6460 0.3773; 0.1385 0.6454 0.6238; 0.1117 0.6493 0.8744; 0.0732 0.9061 0.2091; 0.1912 0.9166 0.4425; 0.0639 0.9129 0.6864; 0.1972 0.9046 0.9216; 0.3854 0.1054 0.1229; 0.3704 0.1078 0.3736; 0.3849 0.1071 0.6234; 0.3697 0.1035 0.8737; 0.3186 0.3433 0.1809; 0.4354 0.3414 0.4314; 0.3159 0.3413 0.6810; 0.4333 0.3383 0.9302; 0.3891 0.6084 0.1272; 0.3689 0.6067 0.3760; 0.3884 0.6067 0.6259; 0.3653 0.6072 0.8755; 0.3221 0.8442 0.1792; 0.4382 0.8427 0.4292; 0.3217 0.8411 0.6801; 0.4438 0.8390 0.9302; 0.6293 0.1472 0.1236; 0.6198 0.1463 0.3717; 0.6346 0.1492 0.6229; 0.6152 0.1433 0.8731; 0.5678 0.4159 0.1827; 0.6831 0.4104 0.4311; 0.5671 0.4129 0.6841; 0.6829 0.4133 0.9328; 0.6186 0.6469 0.3717; 0.6427 0.6429 0.6283; 0.6111 0.6442 0.8839; 0.5807 0.8988 0.1679; 0.6874 0.9128 0.4275; 0.5709 0.9103 0.6771; 0.7025 0.9114 0.9277; 0.8727 0.1160 0.1293; 0.8712 0.1046 0.3745; 0.8846 0.1079 0.6225; 0.8575 0.1236 0.8643; 0.8192 0.3455 0.1793; 0.9362 0.3405 0.4277; 0.8204 0.3520 0.6714; 0.9294 0.3538 0.9248; 0.8768 0.6083 0.1239; 0.8669 0.6039 0.3837; 0.8651 0.6377 0.8707; 0.8277 0.8462 0.1692; 0.9359 0.8384 0.4357; 0.8225 0.8389 0.6822"}}, "notes_on_the_results": {"doubts": ["The cell that is listed as tetragonal is so only on average. It has distorted with the cell's own period, and only 41% of the Hf and Zr that could have eight bonds keep them. An undistorted tetragonal phase would lie higher.", "In LDA, the Pbcn phase relaxed to a structure nearer to the polar phase. It ended 0.10 Å rms from the pure polar phase, with 0 atoms over 0.7 Å from its sites, and 7% of the way to the antipolar phase.", "In the Pbcn phase our DFT code warned of no_initial_moments."]}, "run_times": ["one phase's search with PET-MAD, and its r²SCAN+rVV10 relaxations in our DFT code, 10 runs (95 atoms): 397 to 3,605 s each on 4 vCPUs (AMD EPYC).", "r²SCAN+rVV10 single points in our DFT code with a vacancy on each distinct site, and relaxations with steps from PET-MAD, 10 runs (93 to 94 atoms): 2,032 to 6,229 s each on 8 vCPUs (AMD EPYC 9755, Intel Xeon).", "tighter r²SCAN+rVV10 relaxations of the phases in our DFT code, 5 runs (93 atoms): 75 to 101 s each on 8 vCPUs (AMD EPYC 9755).", "r²SCAN+rVV10 single points in our DFT code, with a search for lower electronic states and Bader charges (93 atoms): 6,874 s on 8 vCPUs (AMD EPYC 9755).", "the phases, bands and saddle relaxed again in r²SCAN, in our DFT code, with steps from PET-MAD (93 atoms): 6,617 s on 8 vCPUs (AMD EPYC 9755).", "tighter r²SCAN relaxations of the phases in our DFT code (93 atoms): 501 s on 8 vCPUs (AMD EPYC 9755).", "r²SCAN single points in our DFT code, with a search for lower electronic states (93 atoms): 1,011 s on 8 vCPUs (AMD EPYC 9755).", "the phases, bands and saddle relaxed again in PBEsol, in our DFT code, with steps from PET-MAD (93 atoms): 4,642 s on 8 vCPUs (AMD EPYC 9755).", "tighter PBEsol relaxations of the phases in our DFT code (93 atoms): 261 s on 8 vCPUs (AMD EPYC 9755).", "PBEsol single points in our DFT code, with a search for lower electronic states (93 atoms): 240 s on 8 vCPUs (AMD EPYC 9755).", "the phases, bands and saddle relaxed again in LDA, in our DFT code, with steps from PET-MAD (93 atoms): 3,880 s on 8 vCPUs (AMD EPYC 9755).", "tighter LDA relaxations of the phases in our DFT code (93 atoms): 177 s on 8 vCPUs (AMD EPYC 9755).", "LDA single points in our DFT code, with a search for lower electronic states (93 atoms): 503 s on 8 vCPUs (AMD EPYC 9755).", "HSE06 single points in our DFT code, with a search for lower electronic states (93 atoms): 249 s on one H100."]}